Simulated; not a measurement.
{"formula": "HgP2", "space_group": "Pna2_1", "property": "elastic stiffness", "method": {"name": "r²SCAN, from the stresses under strains of about 1% with the atoms relaxed, at 0 K", "program": "dft", "known_error": "In our tests of r²SCAN on semiconductors and insulators without moments, the bulk modulus was typically 6% from the measured one (167 crystals), and the shear modulus 4%, mostly too high (57)."}, "notes": ["The constants are the independent ones, in Voigt's notation, with x along a and y in the plane of a and b.", "The first three moduli are a polycrystal's, as Hill's means of Reuss's and Voigt's bounds, and they give the sound speeds and the Debye temperature. The hydrostatic bulk modulus is a single crystal's, in the limit of zero pressure. The minimum conductivity is Cahill's estimate of what vibrations alone would carry in the same solid fully disordered, at high temperature, and isn't the crystal's.", "An elastically stable crystal can still have unstable vibrations.", "The values leave out spin–orbit coupling.", "The remaining notes are on the crystal's structure and ground state.", "The gap in r²SCAN is typically 20 to 30% too narrow, by our tests."], "structure": {"cell": {"a": 9.865, "b": 5.447, "c": 5.154}, "sites": [["Hg", "4a", 0.1585, 0.1096, 0], ["P", "4a", 0.0082, 0.7292, 0.1547], ["P", "4a", 0.1194, 0.4372, 0.3493]], "relaxed_in": "r²SCAN", "starting_structure": "a calculated one from the Open Quantum Materials Database"}, "values": {"bulk_modulus_GPa": 62.6, "shear_modulus_GPa": 32.7, "young_modulus_GPa": 83.5, "poisson_ratio": 0.28, "elastically_stable": true, "elastic_constants_GPa": {"C11": 110, "C12": 48.5, "C13": 44.6, "C22": 87.8, "C23": 44.2, "C33": 93.5, "C44": 41.8, "C55": 36.9, "C66": 37.7}, "density_g_per_cm3": 6.3, "hydrostatic_bulk_modulus_GPa": 62.2, "bulk_modulus_bounds_GPa": [62.2, 62.9], "shear_modulus_bounds_GPa": [31.9, 33.6], "universal_anisotropy_index": 0.28, "bulk_over_shear_modulus": 1.91, "young_moduli_along_x_y_z_GPa": [77.6, 58.4, 66.4], "linear_compressibilities_along_x_y_z_per_TPa": [3.96, 6.26, 5.85], "longitudinal_sound_speed_km_per_s": 4.11, "transverse_sound_speed_km_per_s": 2.28, "mean_sound_speed_km_per_s": 2.54, "debye_temperature_K": 265, "minimum_lattice_thermal_conductivity_W_per_m_K": 0.59}, "ground_state": {"method": "r²SCAN", "program": "dft", "energy_above_hull_meV_per_atom": 0, "magnetic_order": "none"}, "run_times": {"this_property": ["r²SCAN relaxation in a fixed cell for the elastic constants, 6 runs (12 atoms, 64 k-points): from 22 s (6 steps) to 48 s (5 steps) on 16 vCPUs, summing to 3.8 min.", "r²SCAN relaxation in a fixed cell for the elastic constants (12 atoms, 64 k-points, 3 steps): 26 s on 4 vCPUs (AMD EPYC).", "Together these used 62 vCPU-minutes."]}}